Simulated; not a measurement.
{"formula": "K2ZnSn2Se6", "space_group": "P4/ncc", "property": "relaxed structure and ground state", "method": {"name": "SCAN", "program": "VASP 6.6.1", "in_general": "The crystal is relaxed with density functional theory in VASP, a plane-wave PAW code, using SCAN, a meta-GGA functional, with spin. DFT starts from a learned potential's guess (PET-MAD or PET-OMat) where that lies near the starting structure, and from the starting structure too where the guess goes far. A few collinear magnetic orders are tried wherever a moment survives, and the relaxation keeps the starting symmetry unless such an order lowers it. All this is at 0 K, for perfectly ordered crystals, without zero-point energy, spin–orbit coupling, a Hubbard U or long-range dispersion forces. VASP gives the energies, forces and stresses, and our own optimiser moves the atoms and the cell, with the stress corrected for the finite cutoff."}, "structure": {"origin_choice": 2, "cell": {"a": 8.247, "c": 19.61}, "sites": [["K", "4c", 0.25, 0.25, 0.0271], ["K", "4c", 0.25, 0.25, 0.3239], ["Zn", "4b", 0.75, 0.25, 0], ["Sn", "8e", 0.75, 0.25, 0.1612], ["Se", "8f", 0.0861, 0.9139, 0.25], ["Se", "16g", 0.0717, 0.5955, 0.0804]], "relaxed_in": "SCAN", "starting_structure": "a measured one from the Crystallography Open Database", "before_relaxation": {"space_group": "P4/ncc", "origin_choice": 2, "cell": {"a": 8.151, "c": 19.57}, "sites": [["K", "4c", 0.25, 0.25, 0.0252], ["K", "4c", 0.25, 0.25, 0.3234], ["Zn", "4b", 0.75, 0.25, 0], ["Sn", "8e", 0.75, 0.25, 0.1617], ["Se", "8f", 0.0853, 0.9147, 0.25], ["Se", "16g", 0.0711, 0.5924, 0.0815]]}}, "values": {"volume_Å3_per_atom": 30.31, "density_g_per_cm3": 4.26, "formation_energy_eV_per_atom": -0.811, "band_gap_eV": 1.87, "least_direct_gap_eV": 1.91, "magnetic_order": "none"}, "measured": ["Measured at an unlisted temperature: a = 8.151 Å and c = 19.570 Å (Zhou et al., Dalton Transactions, 2016; COD 7038846). The relaxed volume is 2.6% larger. In the measured cell, the relaxed fractional coordinates put every atom within 0.04 Å of its measured place."], "notes_on_the_results": {"notes": ["Relaxed K₂ZnSn₂Se₆: space group P4/ncc, 44 atoms in the primitive cell, 30.31 Å³ per atom, 4.26 g/cm³", "Neighbours: K1 has 8 Se (4 at 3.37 and 4 at 3.62 Å). K2 has 8 Se (4 at 3.41 and 4 at 3.49 Å). Zn has 4 Se at 2.50 Å [ZnSe₄ tetrahedron, angles 102 to 113°]. Sn has 4 Se (2 at 2.51 and 2 at 2.59 Å) [SnSe₄ tetrahedron, angles 95 to 118°]. Se1 has 2 Sn at 2.59 Å (85° apart) and 2 K at 3.41 Å. Se2 has 1 Zn at 2.50 Å, 1 Sn at 2.51 Å (Zn–Se–Sn 78°) and 3 K (1 at 3.37, 1 at 3.49 and 1 at 3.62 Å). The shortest Zn–Sn distance is 3.16 Å, Sn–Sn 3.48 Å and K–K 3.99 Å.", "Formation energy: −0.811 eV per atom, from bcc K (space group Im-3m), hcp Zn (space group P6_3/mmc), grey Sn (space group Fd-3m) and trigonal Se (space group P3_121).", "Magnetism: no moments survive from a start with parallel spins.", "Band gap (SCAN): 1.87 eV, indirect, from a point near k = (0.25, 0.25, 0) to Γ. At their nearest, the two edges' k-points lie 0.27 Å⁻¹ apart. The least direct gap is 1.91 eV, at Γ. Here k is in the reciprocal axes of the conventional cell."]}, "run_times": {"this_calculation": ["The learned potential PET-MAD, first guess at the structure, which DFT may not use (44 atoms): 12 s on 4 vCPUs (Intel Xeon).", "VASP, SCAN single point, 2 runs (44 atoms): 34 min (9 k-points, spin-polarised, light settings) and 81 min (16 k-points) on 16 vCPUs.", "The learned potential PET-OMat, finite-difference Hessian to precondition DFT's relaxation (44 atoms): 9 s on 4 vCPUs (AMD EPYC).", "VASP, SCAN relaxation (44 atoms, 9 k-points, 3 steps): 1.9 h on 16 vCPUs (AMD EPYC).", "VASP, SCAN single point with band energies (44 atoms, 8 k-points, bands at 81 k-points): 3.0 h on 16 vCPUs (AMD EPYC).", "Together these used 109 vCPU-hours."]}}